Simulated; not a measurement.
{"formula": "VB2O4", "space_group": "C2/c", "property": "surface energy and band edges", "of": {"face": "(0 1 0)", "termination": "VO2, with 2 B at 0.23 Å beneath it as cut"}, "method": {"name": "r²SCAN+U (U = 1 eV on V) on a slab, with HSE06 for the band edges that are marked so", "program": "dft", "known_error": "Magnets with a gap are untested, and on ten faces of other crystals ionisation energies were on average 0.8 eV too low in r²SCAN and 0.4 eV off in HSE06, and up to 1.7 and 1.1 too low. No slab in those tests had a U."}, "notes": ["The slab was started in the crystal's magnetic order, and no other was tried at the face.", "The band edges are the crystal's own, and leave out the face's states in the gap.", "The moments are sizes, for each element's outermost atoms, however deep those lie. Each is within a sphere whose radius is about 0.4 of its atom's shortest bond, so a change in that bond at the face changes the value by that alone.", "The cut breaks 9.9 B–O (1.51 Å) and 9.9 V–O (2.14 Å) bonds per nm², for the two new faces together.", "With a U, the d or f electrons at a face may have several states, and no other was sought.", "The slab is bare and stoichiometric. A learned potential (PET-OMat) chose its cut and starting positions, from which r²SCAN+U relaxed it, with its middle held. A reconstruction may have been missed.", "The remaining notes are on the crystal's structure and ground state.", "In our tests on oxides, the gap in r²SCAN with a U missed measured ones by 0.5 eV on average, and was about as often too wide as too narrow.", "r²SCAN+U can choose the wrong magnetic order, or give one to a crystal that really has none."], "values": {"surface_energy_J_per_m2": 1.08, "ionisation_energy_eV": 4.63, "electron_affinity_eV": 0.98, "ionisation_energy_hse06_eV": 5.24, "electron_affinity_hse06_eV": 0.37, "gap_at_face_eV": 2.37, "filled_surface_states_above_valence_top_eV": 0.26, "empty_surface_states_below_conduction_bottom_eV": 1.02, "tensile_surface_stress_averaged_over_directions_N_per_m": -0.5, "outer_atoms_move_out_from_slab_middle_A": {"O": -0.06, "V": -0.13}, "moment_within_spheres_of_topmost_atoms_μB": {"V": 2.14}, "their_moment_within_spheres_in_the_crystal_μB": {"V": 2.18}}, "structure": {"cell": {"a": 9.576, "b": 5.574, "c": 4.443, "beta": 108.67}, "sites": [["V", "4e", 0, 0.1413, 0.25], ["B", "8f", 0.1864, 0.3928, 0.8752], ["O", "8f", 0.1389, 0.4128, 0.5334], ["O", "8f", 0.1481, 0.1508, 0.9797]], "relaxed_in": "r²SCAN+U (U = 1 eV on V)", "starting_structure": "a calculated one from the Open Quantum Materials Database", "slab": {"atoms": 84, "thickness_A": 16.7, "surface_cell": {"a": 4.44, "b": 9.18, "gamma": 98.6}}}, "ground_state": {"method": "r²SCAN+U", "program": "dft", "energy_above_hull_meV_per_atom": 0, "magnetic_order": "antiferromagnetic"}, "run_times": {"this_property": ["The learned potential PET-OMat, first guess at the structure, which DFT may not use (28 atoms): 15 s on 4 vCPUs (AMD EPYC).", "The learned potential PET-OMat, screening and relaxations of candidate slabs, 4 runs: from 79 s (at most 96 atoms, 1 face) to 6.0 min (at most 200 atoms, 6 faces) on 16 vCPUs, summing to 15 min.", "r²SCAN+U relaxation in a fixed cell, 6 runs (spin-polarised, cell with vacuum): from 35 s (84 atoms, 12 k-points, 2 steps) to 1.8 min (140 atoms, 8 k-points, 3 steps) on 16 vCPUs (AMD EPYC), summing to 5.9 min.", "r²SCAN+U single point, 12 runs (spin-polarised): from 8 s (28 atoms, 75 k-points) to 1.7 min (140 atoms, 10 k-points, cell with vacuum) on 16 vCPUs (AMD EPYC), summing to 6.8 min.", "r²SCAN+U single point with band energies, 3 runs (spin-polarised, cell with vacuum): from 99 s (84 atoms, 15 k-points, bands at 26 k-points) to 4.1 min (140 atoms, 10 k-points, bands at 26 k-points) on 16 vCPUs (AMD EPYC), summing to 7.9 min.", "r²SCAN+U single point with band energies, 2 runs (28 atoms, bands at 1 k-point, spin-polarised): 16 s (30 k-points) and 17 s (36 k-points) on 4 vCPUs (AMD EPYC).", "HSE06 single point with band energies (28 atoms, 30 k-points, bands at 5 k-points, spin-polarised): 33 s on 16 vCPUs (AMD EPYC).", "HSE06 single point, 3 runs (spin-polarised, cell with vacuum): from 97 s (56 atoms, 9 k-points) to 5.2 min (84 atoms, 6 k-points) on 16 vCPUs (AMD EPYC), summing to 8.8 min.", "Together these used 12 vCPU-hours.", "These runs were for 3 cuts of its faces together."]}}